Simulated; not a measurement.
{"formula": "V2MoO6", "space_group": "P4_2/mnm", "property": "optical response and colour of a metal", "method": {"name": "r²SCAN+U (U = 1 eV on V and 2.7 eV on Mo)", "program": "dft", "known_error": "In our tests on 21 metals, its reflectance near 633 nm missed the measured one by 4 percentage points in the median, but by 19 to 28 in copper, TiN and AuAl₂, and in an earlier test by 38 in VN."}, "notes": ["The spectrum is that of independent particles, without local fields or spin–orbit coupling. The free electrons' damping isn't calculated, but taken as 0.1 eV. The transitions between bands are smeared by 0.1 eV, and their lifetimes, which would smooth peaks and dips, are left out.", "A reflectance is a flat surface's at normal incidence, and the colour is that of its mirror reflection in daylight. They and ε are means over polarisations. The film is free-standing and has that mean ε, and the sunlight is AM1.5G. The sphere is far smaller than the wavelength, and a value for a range is a mean over photon energy. The dip is the lowest clear local minimum from 390 to 750 nm, and its place is only rough.", "These are the figures of the magnetic order that is given, and can change much with that order. The plasma energy and colour can be far off if the moments are false.", "The lowest plasmon is taken as the first energy at which ε₁ rises through zero with an ε₂ under 2, or under 5 if that zero is sharp. The strongest peak of energy loss can lie far higher. Over 8 eV ε₁ often grazes zero, so the plasmon can be many eV wide, and another zero could have counted. Its energy hasn't been tested against measurement.", "The remaining notes are on the crystal's structure and ground state.", "r²SCAN+U can choose the wrong magnetic order, or give one to a crystal that really has none.", "A U can give moments to a compound with one d electron that really has none, as it does the metal SrVO₃, and VO₂, whose ions really pair."], "caution": "The crystal's structure or ground state is in some doubt; see the notes after the results.", "structure": {"cell": {"a": 4.527, "c": 9.125}, "sites": [["V", "4e", 0, 0, 0.334], ["Mo", "2a", 0, 0, 0], ["O", "4f", 0.304, 0.304, 0], ["O", "8j", 0.2991, 0.2991, 0.3311]], "relaxed_in": "r²SCAN+U (U = 1 eV on V and 2.7 eV on Mo)", "starting_structure": "a guess, made by putting other elements into another crystal's structure, and relaxing or resizing it with learned potentials"}, "values": {"unscreened_plasma_energy_of_free_electrons_eV": 2.54, "least_unscreened_plasma_energy_over_polarisations_eV": 2.2, "polarisation_of_plasmon_and_onset": "across c", "lowest_plasmon_eV": 10.45, "interband_onset_eV": null, "reflectance_percent": {"450 nm": 22, "550 nm": 16, "633 nm": 14, "650 nm": 15}, "permittivity_at_633_nm": {"ε1": 3.4, "ε2": 2.3}, "dip_in_reflectance": {"wavelength_nm": 610, "reflectance_percent": 13}, "interband_ε2": {"0.5 eV": 6.7, "0.75 eV": 5.7, "1 eV": 4.3, "1.25 eV": 4.1, "1.5 eV": 4.1, "2 eV": 1.9, "3 eV": 3.2, "5 eV": 5.9}, "colour_CIELAB": {"L*": 47, "a*": -3, "b*": -11, "C*": 11}, "sunlight_absorbed_by_an_opaque_piece_percent": 74, "daylight_through_a_10_nm_film_percent": 80, "width_of_hyperbolic_range_eV": 0.0, "absorption_of_a_small_sphere_in_water_um2_per_um3": {"400 to 700 nm": 7.4, "700 to 1350 nm": 12}, "mean_interband_ε2_from_800_to_2500_nm": 4.9}, "ground_state": {"method": "r²SCAN+U", "program": "dft", "energy_above_hull_meV_per_atom": 11, "magnetic_order": "ferromagnetic"}, "notes_on_the_results": {"notes": ["The free electrons' plasma energy is 2.54 eV (2.7 across c and 2.2 along c). The plasmon is given for light polarised across c, where the crystal conducts best. That polarisation's ε₁ first rises through zero at 1.05 eV, but with an ε₂ of 5.8 that is too damped to count as a plasmon. The lowest zero that is sharp, or has little loss, is the plasmon at 10.45 eV.", "Up to 8 eV, the mean ε₂ of the transitions between bands has a local peak of 7.9 at 4.2 eV. For light polarised across c, the ε₂ of the transitions between bands is already over 1 at 0.3 eV, the lowest energy that is looked at, so no onset is given. A clear window, in which it stays under 1 just above the plasmon, is looked for only where the plasmon lies under 5 eV.", "At 633 nm, depending on the polarisation, it reflects 11% across c and 19% along c, a contrast of 8 points.", "Between 0.5 and 5 eV, a small sphere of it in water absorbs with its most prominent peak at 0.88 eV, where its cross-section for each volume is 17 μm² per μm³ and ε is −1.9 + 3.3i for the polarisation that absorbs most. By 5 eV that cross-section has risen further, to 47. The sphere's plasmon needs ε₁ near −3.5 and a small ε₂.", "From 0.98 eV to 1.05 eV, ε₁ is negative for one polarisation and positive for another. But to count as hyperbolic it has to be larger in size than ε₂ in both, and no such range is 0.05 eV wide. Within that stretch it comes nearest at 1.00 eV, where ε is −0.67 + 6.1i across c and 0.37 + 2.5i along c.", "The remaining notes are on the crystal's structure and ground state.", "The gap depends on the magnetic order: on the k-points of the final runs in r²SCAN+U, an order with opposed spins at +13.8 meV per V or Mo atom has a gap of about 0.3 eV, where the given order has none.", "The crystal comes out as a metal with its U, which suits insulators: a U favours moments, and an order of charges or orbitals that would open a gap can be missed."]}, "run_times": {"this_property": ["r²SCAN+U single point with independent-particle optics (18 atoms, 486 k-points, 93 empty bands, spin-polarised): 44 min on 16 vCPUs (AMD EPYC)."]}}